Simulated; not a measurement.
{"formula": "La4Bi2O", "space_group": "I4/mmm", "property": "Bader charges", "method": {"name": "r²SCAN+rVV10, with Bader's analysis of the density", "program": "our DFT code", "known_error": "In our tests on over 100 crystals, our DFT code's and VASP's mean charges of an element differed by 0.01 e in the median, and by about 0.3 e at most, in perchlorates, where our DFT code's match a calculation with all the electrons."}, "notes": ["A Bader charge is not an oxidation state: in a salt it's usually smaller, and in an alloy it also counts how the atoms share the space.", "Our own script averages the atoms' charges, and gives any maximum of the density on a bond between two like atoms of a non-metal or metalloid to those atoms.", "Electrons between the atoms, as in an electride, count as an atom's unless the density has a maximum there.", "The values leave out spin–orbit coupling."], "structure": {"cell": {"a": 4.799, "c": 18.054}, "sites": [["La", "4c", 0, 0.5, 0], ["La", "4e", 0, 0, 0.1762], ["Bi", "4e", 0, 0, 0.3607], ["O", "2a", 0, 0, 0]], "relaxed_in": "r²SCAN+rVV10", "starting_structure": "a calculated one from the Alexandria database"}, "values": {"mean_charges_e": {"La": 1.26, "Bi": -1.8, "O": -1.43}, "mean_basin_volumes_Å3": {"La": 26.0, "Bi": 45.1, "O": 13.5}}, "ground_state": {"method": "r²SCAN+rVV10", "program": "our DFT code", "energy_above_hull_meV_per_atom": 81, "magnetic_order": "none"}, "run_times": {"this_property": ["Our DFT code, r²SCAN+rVV10 single point with Bader charges (7 atoms, 512 k-points): 26 s on 4 vCPUs (AMD EPYC)."]}}